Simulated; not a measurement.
{"formula": "SrFe2P4", "space_group": "I4/mmm", "property": "magnetic ordering temperature, exchange couplings and magnons", "method": {"name": "r²SCAN linear response, with a classical Monte Carlo", "program": "The DFT code and UppASD 6.0.2"}, "notes": ["The spins are turned slightly, with all the electrons free to relax, and the energy is mapped on E = −Σ J e·e over pairs of unit vectors, so a positive J favours parallel spins.", "The model leaves out anisotropy, which can hold a collinear order against a small gain.", "The Curie–Weiss temperature is much rougher than an ordering temperature, and can have the wrong sign where couplings compete.", "A coupling's neighbours are the number of such pairs that an atom of its first site has, on average.", "The remaining notes are on the crystal's structure and ground state.", "r²SCAN puts the magnetic metals Cr, Fe and Co too low in energy beside many of their compounds, so one that has been made can seem unstable, most of all where that element is among its competing phases."], "caution": "Some of these results are doubtful; see the notes after them.", "structure": {"cell": {"a": 6.619, "c": 5.319}, "sites": [["Sr", "2a", 0, 0, 0], ["Fe", "4d", 0, 0.5, 0.25], ["P", "8j", 0.2545, 0.5, 0]], "relaxed_in": "r²SCAN", "starting_structure": "a calculated one from the Alexandria database"}, "values": {"neel_temperature_K": null, "mean_field_temperature_K": null, "curie_weiss_temperature_K": -88, "model_keeps_the_order": false, "magnon_bandwidth_meV": null, "mean_spins_with_what_they_induce_μB": {"Fe": 0.57}, "chief_couplings": [{"pair": "Fe–Fe", "distance_Å": 2.66, "neighbours": 1, "spins": "parallel", "J_meV": -5.03}, {"pair": "Fe–Fe", "distance_Å": 2.66, "neighbours": 1, "spins": "opposed", "J_meV": -2.25}, {"pair": "Fe–Fe", "distance_Å": 4.68, "neighbours": 4, "spins": "half opposed", "J_meV": 0.93}, {"pair": "Fe–Fe", "distance_Å": 5.32, "neighbours": 2, "spins": "opposed", "J_meV": -2.2}, {"pair": "Fe–Fe", "distance_Å": 6.62, "neighbours": 2, "spins": "opposed", "J_meV": -2.86}, {"pair": "Fe–Fe", "distance_Å": 6.62, "neighbours": 2, "spins": "parallel", "J_meV": 0.69}, {"pair": "Fe–Fe", "distance_Å": 7.09, "neighbours": 4, "spins": "half opposed", "J_meV": -0.88}, {"pair": "Fe–Fe", "distance_Å": 7.09, "neighbours": 2, "spins": "parallel", "J_meV": -0.41}, {"pair": "Fe–Fe", "distance_Å": 7.09, "neighbours": 2, "spins": "opposed", "J_meV": -0.15}, {"pair": "Fe–Fe", "distance_Å": 7.13, "neighbours": 8, "spins": "half opposed", "J_meV": {"from": -2.07, "to": 1.33}}]}, "ground_state": {"method": "r²SCAN", "program": "dft", "energy_above_hull_meV_per_atom": 98, "magnetic_order": "antiferromagnetic"}, "notes_on_the_results": {"notes": ["In this calculation it is a metal.", "All of one atom's couplings add up to: Fe +9.01 meV. In such a sum each counts as positive where it favours this order. The model fades them out between 12 and 24 Å, and each sum is of the faded ones, though the chief couplings are given whole. Pairs that the crystal's symmetry relates have different couplings in this order, which no Heisenberg model on a rigid lattice would give. One cause may be that the order strains the cell, so that the pairs' lengths differ from those listed by up to 0.03 Å. The couplings are therefore averaged, and then add up to: Fe +7.95 meV. In the model, parallel spins lie 15 meV per spin above this order, with the structure held.", "Cooled in UppASD, the model ends in a spiral or canted state, 4.0 meV per spin below this order. That gain is 49.9% of the cooled state's energy. In that state the Fe–Fe pairs at 2.66 Å that are opposed in this order have a mean cosine of +0.91, and the Fe–Fe pairs at 2.66 Å that are parallel in this order have a mean cosine of −0.91. That is for the averaged couplings. With those that were calculated, a small turn lowers this order's energy markedly, so a canted state or another order may lie lower.", "In a classical Monte Carlo (UppASD) the cooled state orders at 47 K, against 61 K in mean field. Since that state isn't the collinear order that was calculated, neither of its temperatures is given as a value. Couplings from small turns may not hold so far from the calculated order, so they suggest only that turning some spins would lower it. Moments this small change their size as they turn, which the model leaves out, so the temperatures may be wrong by a factor of two or more.", "The response is on a k-mesh of 405 points, with a smearing of 0.1 eV.", "A metal's distant couplings converge slowly. In our test on 142 metals of up to 16 atoms, by the force theorem, a k-mesh 1.5 times as fine, with the couplings faded out by 36 Å, changed the mean-field temperature by a median 1%. It changed those stiffnesses and magnon speeds that we would give as values by a median 3%, and one in ten by over 14%, and it reversed the order's stability against small turns in 9 of the metals.", "The remaining notes are on the crystal's structure and ground state.", "DFT often gives a metal weak moments that the real one lacks, so this one's may not be real.", "In its magnetic order, a distortion strains the crystal by up to 0.3% and shifts atoms by up to 0.02 Å, which is averaged out in the structure that is given."]}, "run_times": {"this_property": ["r²SCAN single point (14 atoms, 75 k-points, spin-polarised, light settings): 15 s on 4 vCPUs (Intel Xeon).", "r²SCAN single point with exchange couplings (14 atoms, 405 k-points, spin-polarised): 11 min on 16 vCPUs (Intel Xeon).", "UppASD, classical Heisenberg Monte Carlo temperature scan with the model's ground state (4 spins and 2,028 couplings per cell, supercells of some thousands of spins): 10 min on 2 vCPUs (AMD EPYC).", "Together these used 3.4 vCPU-hours."]}}